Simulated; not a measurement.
{"formula": "BaAg2GeSe3S", "space_group": "Cm", "property": "band gap under pressure", "method": {"name": "r²SCAN+rVV10, from cells of slightly less and more volume with the shape and atoms relaxed, at 0 K", "program": "dft", "known_error": "In our tests of r²SCAN on nine mostly stiff crystals without moments, the gap's dE/d ln V was on average 1.0 eV from the measured one and its dE/dP 7 meV per GPa, though a soft crystal's error per GPa can be many times that."}, "notes": ["The remaining notes are on the crystal's structure and ground state.", "r²SCAN+rVV10 puts Cu's and Ag's filled d levels too high, so such a compound's gap is typically 0.6 to 1.1 eV too narrow, and can close."], "caution": "Some of these results are doubtful; see the notes after them.", "structure": {"cell": {"a": 8.206, "b": 10.021, "c": 6.418, "beta": 129.36}, "sites": [["Ag", "4b", 0, 0.2429, 0], ["Ba", "2a", 0.4862, 0, 0.4913], ["Ge", "2a", 0.9934, 0, 0.5122], ["Se", "2a", 0.6395, 0, 0.115], ["Se", "4b", 0.1517, 0.1939, 0.5046], ["S", "2a", 0.0217, 0, 0.8799]], "relaxed_in": "r²SCAN+rVV10", "starting_structure": "a calculated one from the Open Quantum Materials Database"}, "values": {"gap_slope_with_pressure_meV_per_GPa": -19.5, "gap_slope_with_log_volume_eV": 0.86, "least_direct_gap_slope_with_log_volume_eV": 3.09, "hydrostatic_bulk_modulus_GPa": 44.2}, "ground_state": {"method": "r²SCAN+rVV10", "program": "dft", "energy_above_hull_meV_per_atom": 8, "band_gap_eV": 0.49, "magnetic_order": "none"}, "notes_on_the_results": {"notes": ["With 2% less and more volume (steps of 0.02 in ln V), and the shape and atoms relaxed, the pressure changes by +0.92 and −0.85 GPa, which is a bulk modulus of 44.2 GPa. Each 1% of volume changes a by 0.73%, b by 0.12% and c by 0.37%, and the angles too.", "The r²SCAN+rVV10 gap changes by −17 meV when squeezed and by +17 meV when stretched, so dE/d ln V is 0.86 eV and dE/dP is −19.5 meV per GPa.", "The least direct gap changes by −60 meV when squeezed and by +63 meV when stretched, so its dE/d ln V is 3.09 eV and its dE/dP is −69.8 meV per GPa.", "Its elastic constants didn't settle whether the structure is mechanically stable, and these results are for it with its symmetry kept.", "A slope of under 1 eV in the volume is within the method's error, so even its sign is unsure."]}, "run_times": {"this_property": ["r²SCAN+rVV10 relaxation in a fixed cell, 7 runs (8 atoms, 192 k-points): from 12 s (3 steps) to 77 s (5 steps) on 16 vCPUs, summing to 3.6 min.", "r²SCAN+rVV10 single point with band energies, 3 runs (8 atoms, 5×5×5 k-mesh, bands at 60 k-points): 15 to 17 s each on 16 vCPUs (Intel Xeon), summing to 48 s.", "Together these used 71 vCPU-minutes."]}}